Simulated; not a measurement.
{"formula": "Al4SnO7", "space_group": "Pmn2_1", "property": "point defect", "of": {"defect": "Al on Sn's site"}, "method": {"name": "DD-RSH-CAM supercell at one k-point, with the atoms held where r²SCAN left them after a search in PBEsol, and corrected for its size", "program": "VASP 6.6.1, with our DFT code for the band gap and the permittivities, and pydefect 0.10.1 for the correction"}, "notes": ["Charges from +1 to −1 were calculated, in a supercell of 96 atoms whose images lie 10.4 Å apart. There, at one mean-value k-point, away from Γ, VASP relaxed nine defect structures with PBEsol, and then, with r²SCAN, the best at each charge that the defect held. A relaxation stops, often at its first step in the second functional, once it is predicted to gain under 4 meV more in the first or 8 meV in the second, and that gain is counted. One that runs out of steps may have up to 50 meV left. The size correction (after Kumagai and Oba) uses a static permittivity of 5.7 to 8.5 by axis.", "The remaining notes are on the crystal's structure and ground state.", "The gap in r²SCAN is typically 20 to 30% too narrow, by our tests."], "caution": "Some of these results are doubtful; see the notes after them.", "structure": {"cell": {"a": 12.64, "b": 5.177, "c": 4.966}, "sites": [["Al", "4b", 0.1207, 0.1699, 0], ["Al", "4b", 0.2443, 0.6732, 0.0139], ["Sn", "2a", 0, 0.6663, 0.3401], ["O", "2a", 0, 0.3104, 0.1005], ["O", "4b", 0.1237, 0.8375, 0.0835], ["O", "4b", 0.1479, 0.1957, 0.6646], ["O", "4b", 0.2199, 0.3643, 0.1676]], "relaxed_in": "r²SCAN", "starting_structure": "a calculated one from the Alexandria database"}, "values": {"host_band_gap_eV": 6.22, "stable_charges": [1, 0, -1], "transition_levels": [{"charges": "+1/0", "above_valence_band_eV": 4.16, "below_conduction_band_eV": 2.06}, {"charges": "0/-1", "above_valence_band_eV": 5.42, "below_conduction_band_eV": 0.8}]}, "ground_state": {"method": "r²SCAN", "program": "our DFT code", "energy_above_hull_meV_per_atom": 110, "magnetic_order": "none"}, "notes_on_the_results": {"notes": ["VASP then ran DD-RSH-CAM on three of the defect's structures and on the perfect cell, with the atoms held. Those are the states that were stable in r²SCAN or might become so, and the hybrid hasn't tested any other charge. The valence-band top is the perfect cell's highest level, moved by r²SCAN's step from its k-point to the true top, and the gap of 6.2 eV is DD-RSH-CAM's by our DFT code. These values leave out spin–orbit coupling, which narrows the ground state's gap by 0.02 eV. DD-RSH-CAM's share of exact exchange falls from 100% at short range to 33% at long range, which is the inverse of the crystal's electronic permittivity, and is half way between at 0.4 Å.", "As the Fermi level rises through the gap, the defect's charge goes from +1 to 0, then −1. (+1/0) lies 4.16 eV above the valence-band top and 2.06 eV below the conduction-band bottom. (0/−1) lies 5.42 eV above the valence-band top and 0.80 eV below the conduction-band bottom.", "Counting from the valence-band top, the study from r²SCAN's energies, in HSE06's gap of 4.7 eV, has (+1/0) at 2.95 eV; (0/−1) at 4.39 eV. That puts (+1/0) 1.72 eV and (0/−1) 0.28 eV below HSE06's conduction-band bottom.", "At a charge of −1, it has 3 O at 2.01 Å, where Sn had 3 O at 2.20 Å, and lies 0.3 Å off the site. At a charge of 0, with one unpaired electron and 61% of the atoms' spin on one Al, it has 3 O at 1.85 Å, where Sn had 3 O at 2.20 Å, and lies 0.6 Å off the site. At a charge of +1, it has 3 O at 1.76 Å, where Sn had 3 O at 2.20 Å, and lies 2.0 Å off the site.", "At a charge of −1 at least one starting structure didn't settle, or rearranged the whole cell, and is left out.", "At a charge of +1 it has moved so far that it is really an interstitial beside a vacancy. Only the nearest neighbours are listed, so longer bonds may be left out.", "In the study in r²SCAN, the last electron at a charge of −1 is bound hardly more deeply, if at all, than one that traps itself in the perfect crystal, which gains 0.46 eV with its self-interaction avoided. So it may belong or pass to the host, and that charge may not be stable. In our tests on nine oxides of Zn, Cd or main-group metals, DD-RSH-CAM's gap was always wider than the measured one, by 0.7 eV on average. So this gap may be too wide, and levels may lie nearer one edge or both than is given."], "on_the_method": {"known_error": "This sort of defect wasn't checked systematically, but donors' levels deeper than 0.1 eV were 0.4 eV from measured ones on average, and anion vacancies' 0.2 eV."}}, "run_times": {"this_property": ["Our DFT code, r²SCAN DFPT permittivity and Born charges with their ground state (24 atoms, 32 k-points, further k-points of its own for the field's response): 15 s on 16 vCPUs (AMD EPYC).", "Our DFT code, RPA@r²SCAN dielectric matrix at one q-point with its ground state (24 atoms, 4 k-points, 1,356 empty bands, 150 eV screening cutoff): 2.0 min on 16 vCPUs (AMD EPYC).", "Our DFT code, DD-RSH-CAM single point (24 atoms, 18 k-points): 99 s on 16 vCPUs (AMD EPYC).", "Our DFT code, DD-RSH-CAM's screened stand-in single point with band energies (24 atoms, 18 k-points, bands at 1 k-point): 72 s on 16 vCPUs (AMD EPYC).", "Our DFT code, r²SCAN single point (24 atoms, 32 k-points): 14 s on 4 vCPUs (AMD EPYC).", "Our DFT code, HSE06 single point with band energies (24 atoms, 18 k-points, bands at 1 k-point): 74 s on 16 vCPUs (AMD EPYC).", "Our DFT code, r²SCAN single point with band energies (24 atoms, 64 k-points, bands at 4 k-points): 19 s on 4 vCPUs (AMD EPYC).", "Our DFT code, r²SCAN DFPT Γ-point phonons, permittivity and Born charges with their ground state (24 atoms, 32 k-points, further k-points of its own for the field's response): 62 s on 16 vCPUs (AMD EPYC).", "pydefect, finite-size charge corrections, 10 runs: 2 to 3 s each on 4 vCPUs (AMD EPYC), summing to 22 s.", "Its runs, timed or not, include those on the perfect crystal, and the semilocal search for the defect's structures."]}}